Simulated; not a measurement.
{"formula": "CoZn13", "space_group": "C2/m", "property": "surface energy and work function", "of": {"face": "(1 0 0)", "termination": "Zn, with 2 Zn at 0.47 Å beneath it as cut"}, "method": {"name": "r²SCAN on a slab", "program": "dft", "known_error": "In our r²SCAN tests, work functions were 0.2 eV too low on average and up to 0.7 (37 faces of 16 crystals), and five elements' mean surface energies within 21% of measurement; compounds' are untested."}, "notes": ["The surface stress is rough: in our test on one face of a metal, it went from 0.8 to 1.9 N/m with the mesh and the thickness.", "The cut breaks 53.8 Zn–Zn (2.51 to 2.85 Å) bonds per nm², for the two new faces together.", "The slab is bare and stoichiometric. A learned potential (PET-OMat) chose its cut and starting positions, from which r²SCAN relaxed it. A reconstruction may have been missed, and no other thickness was tried."], "structure": {"cell": {"a": 10.587, "b": 7.459, "c": 4.985, "beta": 100.81}, "sites": [["Co", "2a", 0, 0, 0], ["Zn", "2c", 0, 0, 0.5], ["Zn", "4i", 0.2219, 0, 0.8695], ["Zn", "4i", 0.3867, 0, 0.5662], ["Zn", "8j", 0.0765, 0.2928, 0.8162], ["Zn", "8j", 0.1766, 0.1798, 0.2995]], "relaxed_in": "r²SCAN", "starting_structure": "a measured one from the Crystallography Open Database", "slab": {"atoms": 42, "thickness_A": 15.6, "surface_cell": {"a": 4.98, "b": 7.46, "gamma": 90.0}}}, "values": {"surface_energy_J_per_m2": 1.1, "work_function_eV": 4.3, "tensile_surface_stress_averaged_over_directions_N_per_m": 2.1, "outer_atoms_move_out_from_slab_middle_A": {"Zn": -0.26}}, "ground_state": {"method": "r²SCAN", "program": "dft", "energy_above_hull_meV_per_atom": 0, "magnetic_order": "none"}, "run_times": {"this_property": ["The learned potential PET-OMat, first guess at the structure, which DFT may not use (14 atoms): 9 s on 4 vCPUs (Intel Xeon).", "The learned potential PET-OMat, screening and relaxations of candidate slabs, 4 runs (at most 112 atoms): from 77 s (1 face) to 12 min (15 faces) on 16 vCPUs (AMD EPYC), summing to 18 min.", "r²SCAN relaxation in a fixed cell, 5 runs (cell with vacuum, 5 steps): from 40 s (42 atoms, 40 k-points) to 6.3 min (84 atoms, 18 k-points) on 16 vCPUs, summing to 13 min.", "r²SCAN single point, 10 runs: from 44 s (42 atoms, 81 k-points, cell with vacuum) to 7.2 min (84 atoms, 45 k-points, cell with vacuum) on 16 vCPUs, summing to 23 min.", "Together these used 14 vCPU-hours.", "These runs were for 5 cuts of its faces together."]}}